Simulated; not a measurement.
{"formula": "MnZrS3", "space_group": "P2_1/m", "property": "orbital make-up of the electronic states", "method": {"name": "r²SCAN, with Löwdin's projections of the states", "program": "our DFT code", "known_error": "In our tests on 61 crystals, our DFT code and VASP agreed within 0.05 eV on a centre and 1 point on a share nine times in ten, but another choice of orbitals often changes a share by 10 to 60% of itself, and typically moves a centre by 0.1 eV, or by 0.3 for an early metal's d and 0.7 for a metal's p."}, "notes": ["Our DFT code projects the states on free atoms' orbitals, made orthogonal by Löwdin's method, and our own script averages over energy, so counts and shares are approximate.", "A shell's centre is the mean energy of the middle 80% of its filled states, over all its element's atoms, and its marks are the means around their 10% and 90% points. Its count includes its share of the bonds, so a formally empty shell has one too.", "Energies are from the valence-band top, and states are counted down to −12 eV, or −17 for Zr 4d and S 3p. A shell may have gaps between its marks, so its centre is a mean and needn't be a level. Weight in a distant band can pull a mark far out, and the centre too.", "The shares of the highest filled and the lowest empty state are means over any states that are degenerate with them. Those within 0.3 eV can differ, since a flatter band nearby can outweigh that state.", "The rest of the states lies in shells that aren't named, such as most elements' outer s, or in no orbital, as between the atoms. Most metals' empty p shells aren't projected on, so their neighbours' counts and shares take in part of that weight.", "The remaining notes are on the crystal's structure and ground state.", "r²SCAN can choose the wrong magnetic order, or give one to a crystal that really has none."], "caution": "The crystal's structure or ground state is in some doubt; see the notes after the results.", "values": {"filled_shells": {"Mn 3d": {"electrons_per_atom": 5.3, "centre_eV": -2.81, "lower_mark_eV": -4.5, "upper_mark_eV": -0.8}, "Zr 4d": {"electrons_per_atom": 2.6, "centre_eV": null, "lower_mark_eV": null, "upper_mark_eV": -0.9}, "S 3p": {"electrons_per_atom": 4.8, "centre_eV": -3.2, "lower_mark_eV": -5.4, "upper_mark_eV": -0.9}}, "shares_within_0.3_eV_of_the_valence_band_top_percent": {"S 3p": 57, "Mn 3d": 25, "Zr 4d": 12, "the rest": 5}, "shares_within_0.3_eV_of_the_conduction_band_bottom_percent": {"Zr 4d": 57, "Mn 3d": 17, "S 3p": 14, "the rest": 12}, "shares_of_the_highest_filled_state_percent": {"S 3p": 57, "Mn 3d": 21, "Zr 4d": 17, "the rest": 6}, "shares_of_the_lowest_empty_state_percent": {"Zr 4d": 61, "Mn 3d": 16, "S 3p": 10, "the rest": 13}}, "structure": {"cell": {"a": 7.196, "b": 3.608, "c": 7.27, "beta": 95.43}, "sites": [["Mn", "2e", 0.1321, 0.25, 0.1737], ["Zr", "2e", 0.6193, 0.25, 0.2649], ["S", "2e", 0.1161, 0.25, 0.8229], ["S", "2e", 0.32, 0.25, 0.4756], ["S", "2e", 0.6209, 0.25, 0.8861]], "relaxed_in": "r²SCAN", "starting_structure": "a calculated one from the Alexandria database"}, "ground_state": {"method": "r²SCAN", "program": "our DFT code", "energy_above_hull_meV_per_atom": 63, "magnetic_order": "antiferromagnetic"}, "notes_on_the_results": {"notes": ["Part of Zr 4d lies far down, among the s bands, which pull its lower mark down to −10.5 eV, and can pull its centre too, which comes out at −3.68 eV, so neither is given as a value.", "The remaining notes are on the crystal's structure and ground state.", "Without a U, the gap in r²SCAN of a compound with moments on an open d shell can be several times too narrow."]}, "run_times": {"this_property": ["Our DFT code, r²SCAN single point with density of states (20 atoms, 72 k-points, 540-point k-mesh for the density of states, spin-polarised): 93 s on 16 vCPUs (AMD EPYC)."]}}